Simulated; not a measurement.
{"material": "amorphous SiO₂/largely crystalline HfO₂ with an oxide layer of 50% Hg and 50% La", "family": "dipole layers between amorphous silica and largely crystalline hafnia", "design": {"dopant": "La", "codopant": "Hg", "share": 50}, "added_cations_1e14_per_cm2": {"Hg": 3.63, "La": 3.63}, "method": "Learned potentials made this structure. NEP89 quenched the two films, and PET-MAD relaxed them, and then, with every mass set to 25 u, melted the middle of the stack at 5000 K, held it at 3200 K for 4.5 ps, cooled it to 1400 K in 9 ps and then to 100 K, and relaxed it. r²SCAN at 500 eV (PAW, Γ point, dipole correction) then relaxed it for up to 12 steps, towards 0.12 eV/Å. Atoms tagged 0 stayed where the potentials put them, and those tagged 2 moved as one body. The undoped stacks' and crystalline oxides' values were calculated beforehand in the DFT code, with the same PAW files. A threshold shift is the vacuum step of a blank, which is the same stack with a layer of HfO₂, less this stack's.", "check_against_measurements": "This method missed its check: for six elements, differences between mean shifts were 0.32 V off, where 0.25 was allowed and predicting no change gives 0.44. That supports a large change's direction, and not its size. The other quantities are unchecked. No measured shift was compared for Hg.", "limits": "There is no silicon channel, gate metal or fixed charge, and the layer was put at the interface by hand. The potentials have no explicit long-range electrostatics. PET-MAD's energies favour large dipoles more than r²SCAN's do, so it probably exaggerates differences between layers. The slab's free faces can set its gap. The melt's height is fixed by an assumed volume for each oxide, which the added thickness mostly repeats.", "note": "This is one small glass. Its step scatters from glass to glass by 0.6 to 1.2 V, depending on the layer, so only the mean of many is a prediction. A state's shares are as the DFT code divides it among the atoms, and another division would give other shares.", "zero_of_the_shifts": "The blank only adds HfO₂ to HfO₂, which should shift nothing, yet its vacuum step lies 0.26 ± 0.05 V from that of the stack with no layer, for an unknown cause. So the zero of these shifts is unsure by about that much, and those from the blank were mostly more negative than the measured ones.", "r2SCAN": {"vacuum_step_hafnia_less_silica_eV": -0.251, "slab_gap_eV": 3.049, "highest_filled_state_shares": {"Si": 0.0, "O": 0.95, "Hf": 0.03, "La": 0.02, "Hg": 0.01}, "lowest_empty_state_shares": {"Si": 0.03, "O": 0.5, "Hf": 0.03, "La": 0.05, "Hg": 0.39}, "threshold_shift_V": -0.6, "largest_force_left_eV_per_angstrom": 0.284, "dopants": {"Hg": {"effective_coordination_number": 1.77, "oxygen_bond_angstrom": 2.096, "share_of_its_oxygens_on_Si": 0.5, "share_of_its_oxygens_on_Hf": 0.17}, "La": {"effective_coordination_number": 5.96, "oxygen_bond_angstrom": 2.441, "share_of_its_oxygens_on_Si": 0.1, "share_of_its_oxygens_on_Hf": 0.85}}, "Si_O_Si_bridges": 46, "oxygens_on_one_Si": 4, "O_O_bonds": 1}, "structure_from_the_learned_potentials": {"cell_angstrom": [10.5, 10.5, 29.0], "elements": "Si O Si O O O O O O Si O O O O Si Si O Si O Si O O O O Si O Si Si O O Si O O Si Si Si O O O Si O Si O O O Si Si Si Si O O O O O O O O O O O Si Si O O Si O O Si O O O O O O O Hf Hf O O Hf O O O Hf O O Hf O Hf O O Hf O Hf O O Hf Hf O O Hf O O Hf O O O O Hf Hf Hf O O O O O Hf O Hf O O O O O O O O Hf Hf O O O Hf Hf Hf O O O O O O Hf Hf O O O O La O O O Hg Hg Hg O O La Hg O O La La", "tags": "000101000011010100011110011110011111011001010010000110010001110111100011112121111121212121212111112212112121222211122122222112111221221212221222111111111111111111", "positions_angstrom": [[9.522, 5.212, 6.272], [1.116, 10.161, 7.482], [8.882, 2.516, 6.265], [1.637, 9.7, 11.532], [2.77, 6.05, 5.439], [8.138, 3.226, 12.42], [8.828, 3.955, 5.488], [6.67, 3.954, 8.838], [2.35, 8.626, 5.557], [1.227, 9.735, 5.892], [0.284, 7.612, 12.374], [9.036, 5.642, 12.33], [7.623, 1.512, 5.998], [4.537, 8.268, 9.967], [9.323, 7.994, 6.211], [3.358, 4.419, 9.028], [2.025, 3.406, 5.177], [4.542, 7.228, 8.722], [2.175, 1.933, 7.228], [2.625, 0.382, 11.072], [8.519, 1.179, 10.328], [0.188, 1.334, 8.984], [2.124, 1.831, 11.556], [5.944, 7.46, 7.904], [6.15, 8.318, 6.524], [4.11, 10.447, 11.542], [9.301, 7.164, 11.86], [10.175, 8.022, 9.292], [2.76, 0.504, 9.45], [8.635, 5.38, 7.639], [1.447, 2.0, 5.77], [6.402, 10.076, 10.317], [6.156, 2.12, 10.767], [7.134, 9.213, 13.094], [9.203, 4.135, 11.648], [1.781, 3.422, 11.492], [1.71, 0.561, 5.049], [4.267, 3.126, 9.32], [5.779, 8.626, 12.374], [3.375, 7.465, 6.008], [9.518, 6.581, 5.429], [7.133, 0.842, 11.063], [7.717, 8.217, 6.104], [4.234, 5.764, 9.382], [3.365, 7.484, 7.633], [2.111, 4.739, 6.153], [1.595, 8.059, 11.463], [8.258, 4.146, 8.614], [6.875, 0.624, 7.164], [3.033, 4.495, 7.448], [9.944, 7.774, 7.718], [7.32, 0.278, 12.59], [0.229, 3.638, 11.863], [5.924, 9.937, 6.616], [8.842, 2.826, 7.863], [9.835, 9.537, 9.669], [4.935, 7.755, 5.552], [0.576, 4.932, 6.651], [10.242, 9.147, 5.523], [1.164, 7.687, 9.899], [9.293, 0.437, 9.115], [5.789, 2.662, 9.269], [5.98, 1.523, 8.156], [9.146, 7.181, 10.25], [5.152, 9.318, 11.021], [8.96, 4.293, 10.05], [8.346, 8.211, 12.649], [1.67, 0.915, 8.38], [10.326, 1.927, 5.893], [8.086, 10.448, 8.009], [2.112, 4.154, 10.052], [2.885, 7.392, 12.08], [4.859, 3.602, 20.205], [9.702, 8.933, 17.961], [1.363, 4.643, 23.946], [2.978, 7.458, 16.537], [8.368, 6.088, 22.416], [0.833, 3.224, 17.092], [8.369, 3.561, 19.675], [10.136, 7.619, 19.687], [9.852, 1.072, 18.332], [1.315, 8.833, 19.636], [6.611, 2.252, 21.94], [10.114, 2.441, 19.776], [1.356, 2.199, 23.883], [6.201, 3.751, 18.024], [3.112, 3.495, 23.522], [1.382, 6.356, 20.28], [6.613, 3.502, 23.526], [1.412, 1.157, 20.2], [4.866, 9.893, 23.943], [2.998, 7.758, 19.861], [10.11, 7.495, 21.925], [1.402, 4.883, 18.237], [10.385, 6.312, 18.12], [1.549, 8.64, 15.995], [8.357, 10.266, 18.797], [6.615, 7.641, 19.846], [6.616, 10.222, 22.129], [8.369, 9.9, 23.94], [6.637, 2.533, 19.841], [3.116, 4.966, 22.131], [3.397, 8.851, 18.001], [6.302, 8.26, 16.314], [10.112, 10.221, 22.119], [7.382, 2.849, 15.541], [3.111, 2.245, 21.935], [6.735, 9.007, 18.231], [4.866, 0.836, 22.42], [10.116, 8.748, 23.509], [1.364, 0.833, 22.408], [10.105, 2.249, 21.929], [6.653, 1.108, 18.332], [1.878, 5.726, 16.122], [8.288, 6.361, 20.055], [8.364, 2.207, 23.892], [4.866, 6.084, 22.419], [7.164, 9.192, 14.691], [3.117, 8.747, 23.513], [6.626, 7.5, 21.934], [3.119, 7.493, 21.93], [3.118, 10.218, 22.122], [4.86, 4.645, 23.951], [5.344, 10.208, 16.513], [4.865, 1.06, 20.266], [1.365, 7.452, 23.878], [3.083, 6.352, 18.308], [4.891, 10.24, 18.595], [4.78, 5.019, 18.777], [8.376, 7.456, 23.891], [6.615, 4.972, 22.137], [10.141, 3.628, 17.857], [8.364, 0.84, 22.414], [1.365, 6.079, 22.412], [3.097, 2.38, 19.765], [4.859, 2.202, 23.896], [6.131, 6.514, 18.118], [4.871, 7.452, 23.889], [8.365, 4.65, 23.947], [10.115, 4.966, 22.126], [4.867, 6.32, 20.34], [6.621, 8.75, 23.519], [10.111, 3.496, 23.518], [1.367, 9.893, 23.933], [3.287, 3.818, 18.134], [2.7, 4.098, 12.644], [8.312, 1.108, 20.354], [5.582, 2.053, 16.391], [7.959, 7.099, 16.201], [10.156, 0.021, 15.556], [4.696, 7.349, 15.613], [8.858, 1.508, 15.444], [6.429, 4.437, 12.693], [4.484, 6.084, 12.379], [8.392, 8.865, 20.191], [4.851, 8.824, 20.059], [9.812, 8.318, 15.505], [2.173, 4.834, 14.396], [1.337, 3.635, 19.828], [3.425, 1.124, 18.14], [8.21, 5.2, 17.777], [1.279, 10.394, 17.732]]}, "structure_after_r2SCAN": {"cell_angstrom": [10.5, 10.5, 29.0], "elements": "Si O Si O O O O O O Si O O O O Si Si O Si O Si O O O O Si O Si Si O O Si O O Si Si Si O O O Si O Si O O O Si Si Si Si O O O O O O O O O O O Si Si O O Si O O Si O O O O O O O Hf Hf O O Hf O O O Hf O O Hf O Hf O O Hf O Hf O O Hf Hf O O Hf O O Hf O O O O Hf Hf Hf O O O O O Hf O Hf O O O O O O O O Hf Hf O O O Hf Hf Hf O O O O O O Hf Hf O O O O La O O O Hg Hg Hg O O La Hg O O La La", "tags": "000101000011010100011110011110011111011001010010000110010001110111100011112121111121212121212111112212112121222211122122222112111221221212221222111111111111111111", "positions_angstrom": [[9.522, 5.212, 6.272], [1.116, 10.161, 7.482], [8.882, 2.516, 6.265], [1.672, 9.679, 11.523], [2.77, 6.05, 5.439], [8.138, 3.212, 12.414], [8.828, 3.955, 5.488], [6.67, 3.954, 8.838], [2.35, 8.626, 5.557], [1.227, 9.735, 5.892], [0.248, 7.638, 12.338], [9.06, 5.639, 12.329], [7.623, 1.512, 5.998], [4.452, 8.32, 9.901], [9.323, 7.994, 6.211], [3.361, 4.432, 9.034], [2.025, 3.406, 5.177], [4.542, 7.228, 8.722], [2.175, 1.933, 7.228], [2.636, 0.379, 11.068], [8.495, 1.224, 10.263], [0.193, 1.345, 8.974], [2.16, 1.835, 11.554], [5.944, 7.46, 7.904], [6.15, 8.318, 6.524], [4.131, 10.464, 11.527], [9.269, 7.167, 11.868], [10.141, 8.032, 9.3], [2.759, 0.499, 9.444], [8.635, 5.38, 7.639], [1.447, 2.0, 5.77], [6.365, 10.107, 10.193], [6.126, 2.128, 10.752], [7.054, 9.211, 12.994], [9.176, 4.129, 11.642], [1.772, 3.42, 11.504], [1.71, 0.561, 5.049], [4.255, 3.124, 9.286], [5.786, 8.566, 12.196], [3.375, 7.465, 6.008], [9.518, 6.581, 5.429], [7.108, 0.851, 10.971], [7.717, 8.217, 6.104], [4.256, 5.765, 9.372], [3.365, 7.484, 7.633], [2.111, 4.739, 6.153], [1.581, 8.037, 11.448], [8.258, 4.146, 8.614], [6.875, 0.624, 7.164], [3.033, 4.495, 7.448], [9.944, 7.774, 7.718], [7.324, 0.236, 12.455], [0.205, 3.605, 11.81], [5.924, 9.937, 6.616], [8.842, 2.826, 7.863], [9.831, 9.559, 9.668], [4.935, 7.755, 5.552], [0.576, 4.932, 6.651], [10.242, 9.147, 5.523], [1.127, 7.683, 9.883], [9.297, 0.451, 9.097], [5.776, 2.675, 9.259], [5.98, 1.523, 8.156], [9.076, 7.236, 10.259], [5.136, 9.344, 10.922], [8.953, 4.318, 10.042], [8.307, 8.178, 12.728], [1.67, 0.915, 8.38], [10.326, 1.927, 5.893], [8.086, 10.448, 8.009], [2.134, 4.173, 10.078], [2.832, 7.28, 12.029], [4.163, 3.882, 19.742], [9.03, 9.224, 17.578], [0.664, 4.896, 23.484], [2.367, 7.8, 16.102], [7.669, 6.341, 21.954], [0.182, 3.566, 16.722], [7.656, 3.821, 19.274], [9.443, 7.933, 19.254], [9.15, 1.381, 17.893], [0.638, 9.109, 19.213], [5.912, 2.505, 21.478], [9.429, 2.736, 19.34], [0.657, 2.452, 23.421], [5.503, 4.005, 17.552], [2.412, 3.748, 23.06], [0.685, 6.606, 19.786], [5.914, 3.755, 23.064], [0.733, 1.438, 19.711], [4.167, 10.146, 23.48], [2.325, 8.049, 19.416], [9.41, 7.748, 21.463], [0.711, 5.249, 17.878], [9.684, 6.675, 17.629], [1.007, 9.035, 15.564], [7.666, 10.57, 18.356], [5.933, 7.924, 19.416], [5.917, 10.475, 21.667], [7.669, 10.153, 23.478], [5.926, 2.79, 19.383], [2.417, 5.219, 21.668], [2.732, 9.156, 17.591], [5.702, 8.351, 15.988], [9.413, 10.474, 21.657], [6.616, 2.927, 14.858], [2.411, 2.498, 21.472], [6.067, 9.284, 17.802], [4.167, 1.089, 21.958], [9.416, 9.002, 23.046], [0.664, 1.086, 21.946], [9.405, 2.502, 21.467], [5.965, 1.363, 17.872], [1.055, 6.2, 15.692], [7.592, 6.632, 19.588], [7.665, 2.46, 23.43], [4.167, 6.337, 21.957], [6.845, 9.331, 14.56], [2.418, 9.0, 23.05], [5.927, 7.753, 21.472], [2.42, 7.746, 21.468], [2.418, 10.471, 21.66], [4.161, 4.898, 23.488], [4.656, 10.423, 16.051], [4.175, 1.333, 19.804], [0.666, 7.705, 23.416], [2.414, 6.663, 17.852], [4.216, 10.512, 18.156], [4.095, 5.288, 18.31], [7.676, 7.709, 23.429], [5.916, 5.226, 21.675], [9.474, 3.944, 17.447], [7.664, 1.093, 21.952], [0.666, 6.332, 21.95], [2.396, 2.681, 19.312], [4.159, 2.455, 23.434], [5.414, 6.834, 17.647], [4.172, 7.706, 23.427], [7.666, 4.903, 23.485], [9.415, 5.219, 21.664], [4.184, 6.584, 19.876], [5.922, 9.003, 23.056], [9.412, 3.749, 23.056], [0.667, 10.146, 23.471], [2.562, 4.153, 17.702], [2.603, 4.067, 12.741], [7.602, 1.376, 19.899], [4.796, 2.196, 15.905], [7.285, 7.12, 15.795], [9.516, 0.203, 15.227], [4.074, 7.582, 15.157], [8.169, 1.621, 14.964], [6.37, 4.332, 13.024], [4.5, 6.056, 12.547], [7.695, 9.154, 19.76], [4.184, 9.106, 19.631], [9.292, 8.36, 15.376], [1.686, 5.13, 14.168], [0.647, 3.929, 19.424], [2.797, 1.459, 17.653], [7.537, 5.421, 17.415], [0.607, 10.75, 17.289]]}, "run_times": ["melt and quench of 2 cells with the learned potential PET-MAD, 64 runs (162 atoms): 2,483 to 5,645 s each on 4 vCPUs (AMD EPYC, Intel Xeon).", "r²SCAN relaxation, 117 runs (162 atoms): 129 to 1,489 s each on 16 vCPUs (AMD EPYC, Intel Xeon).", "HSE06 single point, 3 runs (162 atoms): 426 to 849 s each on 16 vCPUs (AMD EPYC, Intel Xeon)."]}